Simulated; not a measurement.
{"layers_of": "NO", "formula": "NO", "series": "Only the coverage changes.", "face": "Al₃Ta(110)", "about": "Part of a network of reactions for the thermal atomic layer deposition of Al3Ta on itself. The slab was cut from the crystal at rev-vdW-DF2's lattice (a = 3.846, c = 8.550 Å), and is 8.1 Å thick, with its lowest 57% of atoms held and Al outermost. In rev-vdW-DF2 it had the lowest surface energy of 23 endings of 9 low-index faces that aren't polar, each in its smallest cell, at chemical potentials midway between those of the film's equilibria with its two neighbouring solids. In rev-vdW-DF2's tests of this slab with Cl, CO and an adatom, a finer k-mesh than the energies' moved an energy of adsorption by up to 0.01 eV (0.7%), a wider cell (where the site was the same) by 0.01 eV (0.6%), and more held layers by 0.04 eV (2.3%), where the percentages are of those energies' mean size.", "method": "Plane-wave PAW DFT in our DFT code. rev-vdW-DF2 made the structures and vibrations, from starts that learned potentials proposed, and r²SCAN+rVV10, optB88-vdW and RPBE are single points on those structures. optB88-vdW is close kin to rev-vdW-DF2, so their agreement shows little. RPBE has no dispersion, so it binds large fragments too weakly, to the slab and to each other. A star marks what is adsorbed. Energies are electronic, with no zero-point energy unless they say so. PET-MAD ran with D3 dispersion. The slab is Al66Ta18, with its lowest 48 atoms held, in a cell of 1.40 nm² by 25 Å, with a dipole correction. Its k-mesh is 2×2 shifted for structures and 3×3 for energies, which are extrapolated from a Gaussian smearing of 0.2 eV. Each energy had a search for lower electronic states. rev-vdW-DF2's also tested for a magnet, and the other methods have spin only where it found one. Each layer is the lowest that was found with every copy whole and touching the slab, and with no atom of the slab over about 1.8 Å from its site. It has to repeat with the cell, so an order that doesn't fit is missed. Copies may not come within bonding distance, of about 1.25 single bonds, except by metal, Si or B atoms, or as bare P. Nothing here tests a layer against breaking up, or against a compound of the film.", "known_errors": ["Against 9 binding energies of H, O and small molecules on Ru, Rh and Ir, derived from measurements, the mean absolute error was 0.33 eV (29% of the mean size) in rev-vdW-DF2, 0.49 (43%) in r²SCAN+rVV10, 0.33 (29%) in optB88-vdW and 0.29 (25%) in RPBE. In rev-vdW-DF2, all of them were too strong. RPBE's error is mostly that of NH₃ and two alkanes, which it binds too weakly or not at all. In rev-vdW-DF2, 7 differences between them of over 0.2 eV (0.61 on average) were 25% off, and 100% had the right sign. So rev-vdW-DF2 missed our pass mark (0.2 eV and 25%, with differences under 50% off and 85% right in sign). Trends between faces are barely tested. No measured case had a halogen, a precursor or a large ligand, or was on Mo or a compound.", "Against the 7 densest layers seen in vacuum on Ru and Rh, the mean absolute error was 0.10 of a layer (17% of the mean size) in rev-vdW-DF2, 0.14 (23%) in r²SCAN+rVV10, 0.10 (17%) in optB88-vdW and 0.08 (14%) in RPBE. Ours end where one more molecule binds by under 30 kT, partly at assumed temperatures, and Cl's and Br's were 56% and 31% too dense in rev-vdW-DF2, though slow sticking may limit the measured ones. Against 2 measured falls of binding with coverage on Ru, the mean absolute error was 0.18 eV (41% of the mean size) in rev-vdW-DF2, 0.15 (34%) in r²SCAN+rVV10, 0.18 (40%) in optB88-vdW and 0.07 (16%) in RPBE. So rev-vdW-DF2 met our pass mark (20% in the layers, and 0.2 eV and 50% in the falls). No measured case was of a large ligand, or on Mo or a compound.", "For 42 random fragments and faces, a search twice as long from another seed differed by 0.010 eV a copy on average over 216 counts (4% of their mean change with coverage), and 0.24 at worst, where no atom of the slab had moved by over 0.8 Å. Where one had, it was 0.037 eV a copy on average over 69 counts (11% of their mean change with coverage), and 0.23 at worst.", "In 54 random cases with no spin in the narrower cells, VASP's r²SCAN+rVV10 gave the changes in a copy's mean energy with coverage within 0.011 eV of this program's on average (2.4% of their mean size), and 0.05 eV at worst."], "search": "At each count the learned potential PET-MAD began 96 relaxations, of ordered and random arrangements and of changes to the lowest. Another learned potential also ranked the lowest, with short anneals. DFT relaxed up to 5 of each count, and a lower one may exist.", "reaction": "NO(g) → NO*", "how_to_read": "A further copy's energy is the mean for those added since the row before. Structures have z from the clean slab's highest atom. Only the last listed copy vibrates, with everything else still, and it needn't be a typical one.", "clean_face_in_rev-vdW-DF2": {"sides_Å": [[10.88, 0.0], [-2.72, 12.82]], "repeats_of_its_smallest_cell": 6, "work_function_eV": 4.01, "highest_atoms_Å": "Ta 2.72 0.00 -1.26; Ta 8.16 0.00 -1.26; Ta 5.44 4.28 -1.26; Ta 0.00 4.27 -1.26; Ta 2.72 8.55 -1.26; Ta 8.16 8.55 -1.26; Al 5.44 0.00 -1.05; Al 0.00 0.00 -1.05; Al 8.16 4.28 -1.05; Al 2.72 4.27 -1.05; Al 5.44 8.55 -1.05; Al 0.00 8.55 -1.05; Al 6.80 2.14 0.00; Al 1.36 2.14 0.00; Al -1.36 6.41 0.00; Al 4.08 6.41 0.00; Al 6.80 10.69 0.00; Al 1.36 10.69 0.00; Al 4.08 2.14 0.00; Al 9.52 2.14 0.00; Al 6.80 6.41 0.00; Al 1.36 6.41 0.00; Al 4.08 10.69 0.00; Al -1.36 10.69 0.00"}, "layers": [{"copies": 1, "per_nm²": 0.7, "each_further_copy_eV": {"rev-vdW-DF2": -2.57, "r²SCAN+rVV10": -2.5, "optB88-vdW": -2.66, "RPBE": -1.79, "range": "0.87 eV, 37% of their mean size (0.16 eV without RPBE)", "signs": "agree"}, "in_rev-vdW-DF2": {"copies_by_their_bonds": {"N to 2 Al and 1 Ta; O to 1 Al": 1}, "bonds_to_the_slab_Å": {"N–Al": "1.85 to 2.04", "N–Ta": "2.07", "O–Al": "1.78"}, "work_function_eV": 4.36, "largest_move_of_a_slab_atom_Å": 0.29, "the_last_copy's_wavenumbers_cm-1": "174 276 357 496 549 820", "structure_Å": "N 5.32 5.46 0.61; O 6.30 5.78 1.64"}}, {"copies": 4, "per_nm²": 2.9, "each_further_copy_eV": {"rev-vdW-DF2": -2.62, "r²SCAN+rVV10": -2.57, "optB88-vdW": -2.73, "RPBE": -1.73, "range": "1.00 eV, 41% of their mean size (0.16 eV without RPBE)", "signs": "agree"}, "mean_of_all_copies_eV": {"rev-vdW-DF2": -2.61, "r²SCAN+rVV10": -2.56, "optB88-vdW": -2.71, "RPBE": -1.75}, "in_rev-vdW-DF2": {"copies_by_their_bonds": {"N to 2 Al and 1 Ta; O to 1 Al": 3, "N to 2 Al and 1 Ta; O to 1 Al and 1 Ta": 1}, "bonds_to_the_slab_Å": {"N–Al": "1.84 to 2.13", "N–Ta": "2.05 to 2.15", "O–Al": "1.78 to 1.84", "O–Ta": "2.18"}, "to_the_nearest_other_copy_Å": "2.97 to 4.32", "work_function_eV": 4.96, "largest_move_of_a_slab_atom_Å": 0.72, "the_last_copy_is_bonded": "N to 2 Al and 1 Ta; O to 1 Al", "the_last_copy's_wavenumbers_cm-1": "144 225 343 526 593 833", "structure_Å": "N 9.81 0.55 0.05; O 9.01 -0.52 0.71; N 0.24 3.15 0.62; O -0.63 3.04 1.77; N 5.25 5.46 0.58; O 6.18 5.84 1.62; N 8.04 9.63 0.70; O 9.02 10.12 1.64"}}, {"copies": 6, "per_nm²": 4.3, "mean_of_all_copies_eV": {"rev-vdW-DF2": -2.42, "r²SCAN+rVV10": -2.36, "optB88-vdW": -2.5, "RPBE": -1.61}, "in_rev-vdW-DF2": {"copies_by_their_bonds": {"N to 2 Al and 1 Ta; O to 1 Al": 5, "N to 3 Al and 1 Ta; O to 1 Al": 1}, "bonds_to_the_slab_Å": {"N–Al": "1.82 to 2.42", "N–Ta": "2.02 to 2.27", "O–Al": "1.76 to 1.80"}, "to_the_nearest_other_copy_Å": "3.06 to 4.50", "work_function_eV": 5.51, "largest_move_of_a_slab_atom_Å": 1.42, "the_last_copy_is_bonded": "N to 2 Al and 1 Ta; O to 1 Al", "the_last_copy's_wavenumbers_cm-1": "161 281 381 507 540 854", "structure_Å": "N 0.19 11.64 0.59; O -0.77 11.37 1.64; N 5.25 11.58 0.43; O 4.27 11.28 1.40; N 5.57 3.05 0.57; O 4.62 2.85 1.64; N 8.11 7.53 0.67; O 6.98 7.35 1.57; N 2.97 7.48 0.76; O 3.41 8.26 1.92; N -0.13 5.24 0.62; O 0.87 5.44 1.66"}}, {"copies": 8, "per_nm²": 5.7, "mean_of_all_copies_eV": {"rev-vdW-DF2": -2.48, "r²SCAN+rVV10": -2.44, "optB88-vdW": -2.58, "RPBE": -1.62}, "in_rev-vdW-DF2": {"copies_by_their_bonds": {"N to 2 Al and 1 Ta; O to 1 Al": 3, "N to 3 Al and 1 Ta; O to 1 Al and 1 Ta": 1, "N to 1 Al and 1 Ta; O to 1 Al": 1, "N to 3 Al; O to 2 Al": 1, "N to 3 Al and 1 Ta; O to 1 Al": 1, "N to 3 Al; O to 1 Al": 1}, "bonds_to_the_slab_Å": {"N–Al": "1.81 to 2.33", "N–Ta": "2.03 to 2.40", "O–Al": "1.76 to 1.94", "O–Ta": "2.44"}, "to_the_nearest_other_copy_Å": "2.67 to 3.36", "work_function_eV": 5.47, "largest_move_of_a_slab_atom_Å": 1.67, "the_last_copy_is_bonded": "N to 3 Al; O to 1 Al", "the_last_copy's_wavenumbers_cm-1": "154 260 402 519 554 792", "structure_Å": "N 9.84 0.81 0.17; O 9.20 -0.24 1.00; N 0.13 3.31 0.69; O -0.73 3.35 1.88; N 2.39 0.83 0.73; O 3.18 1.72 1.51; N 5.75 5.61 0.46; O 6.86 5.95 1.29; N 5.42 9.67 0.72; O 5.53 8.36 1.43; N 8.08 9.48 0.84; O 9.31 9.87 1.61; N 2.78 7.55 0.66; O 1.85 7.03 1.61; N 2.74 11.70 0.89; O 1.67 11.12 1.74"}}], "denser_layers": "With 10 copies DFT's relaxations left no such layer: a copy broke up (3 starts). So the last row is where the search ended, and a real layer may saturate before or after it.", "unevenness": "In rev-vdW-DF2 these counts lie above patches of a thinner and a denser layer: 6 (0.60 eV a cell). Either the copies gather into islands, or the denser layer rebuilds the face, or the cell or the search missed a lower arrangement.", "lower_structures": ["In rev-vdW-DF2, with 4 in the cell, a start in which a copy broke up ended 8.52 eV a cell lower, so that layer is at best metastable.", "In rev-vdW-DF2, with 6 in the cell, a start in which a copy broke up ended 8.21 eV a cell lower, so that layer is at best metastable.", "In rev-vdW-DF2, with 8 in the cell, a start in which a copy broke up ended 22.28 eV a cell lower, so that layer is at best metastable."], "whether_the_methods_agree_on_further_copies": {"margin_eV": 0.05, "on_each_member's_sign": {"agree": 2, "disagree": 0}, "on_each_pair's_order": {"agree": 0, "disagree": 1}}, "doubts": ["Some of these results are doubtful; see the notes after them."], "notes_on_the_results": {"doubts": ["With 6, 8 in the cell, atoms of the slab move by up to 1.7 Å, which the listed structures don't show. So those energies include a lifting of atoms or a rebuilding of the face, which wasn't searched for itself. They can lie several eV a cell above the lowest, so no further copy's energy is listed between such a row and the next."]}, "run_times": ["a search for a fragment's layers with the learned potential PET-MAD (108 atoms): 4,336 s on 16 vCPUs (AMD EPYC).", "anneals by molecular dynamics, and relaxations with a learned potential, and not DFT, 6 runs (86 to 108 atoms): 33 to 93 s each on one shared H100.", "relaxations with a learned potential, and not DFT, 6 runs (86 to 108 atoms): 1 to 6 s each on one shared H100.", "rev-vdW-DF2 relaxation of a slab in our DFT code, 27 runs (84 to 108 atoms): 35 to 1,567 s each on 16 vCPUs (AMD EPYC, Intel Xeon).", "rev-vdW-DF2 single point on a slab in our DFT code, with a search for lower electronic states, 6 runs (84 to 100 atoms): 18 to 416 s each on 16 vCPUs (AMD EPYC).", "r²SCAN+rVV10 single point on a slab in our DFT code, with a search for lower electronic states, 5 runs (84 to 100 atoms): 126 to 316 s each on 16 vCPUs (AMD EPYC).", "optB88-vdW single point on a slab in our DFT code, with a search for lower electronic states, 5 runs (84 to 100 atoms): 29 to 76 s each on 16 vCPUs (AMD EPYC).", "RPBE single point on a slab in our DFT code, with a search for lower electronic states, 5 runs (84 to 100 atoms): 28 to 65 s each on 16 vCPUs (AMD EPYC).", "rev-vdW-DF2 force constants of an adsorbate by finite differences in our DFT code, 4 runs (86 to 100 atoms): 247 to 301 s each on 16 vCPUs (AMD EPYC)."]}